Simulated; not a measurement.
{"formula": "Tb2Co2Al", "space_group": "Immm", "property": "Bader charges", "method": {"name": "r²SCAN, with Bader's analysis of the density", "program": "our DFT code", "known_error": "In our tests on ten compounds of lanthanides with 4f in the core, our DFT code's charge on the lanthanide was 0.03 to 0.08 e higher than VASP's, and no other element's differed by more."}, "notes": ["A Bader charge is not an oxidation state: in a salt it's usually smaller, and in an alloy it also counts how the atoms share the space.", "Our own script averages the atoms' charges, and gives any maximum of the density on a bond between two like atoms of a non-metal or metalloid to those atoms.", "Electrons between the atoms, as in an electride, count as an atom's unless the density has a maximum there.", "The remaining notes are on the crystal's structure and ground state.", "Tb is calculated as trivalent, with its 4f electrons held in the core, so their moment and levels are left out. Its PAW file is pslibrary's, regenerated with an added f projector that was set by agreement with VASP.", "r²SCAN puts the magnetic metals Cr, Fe and Co too low in energy beside many of their compounds, so one that has been made can seem unstable, most of all where that element is among its competing phases.", "r²SCAN can give a metal moments that are too large, or that the real one lacks, and can choose the wrong order."], "caution": "The crystal's structure or ground state is in some doubt; see the notes after the results.", "structure": {"cell": {"a": 4.12, "b": 5.332, "c": 8.542}, "sites": [["Tb", "4i", 0, 0, 0.2951], ["Co", "4g", 0, 0.2876, 0], ["Al", "2b", 0, 0.5, 0.5]], "relaxed_in": "r²SCAN", "starting_structure": "a calculated one from the Materials Project"}, "values": {"mean_charges_e": {"Tb": 1.31, "Co": -1.44, "Al": 0.26}, "mean_basin_volumes_Å3": {"Tb": 17.9, "Co": 20.7, "Al": 16.6}}, "ground_state": {"method": "r²SCAN", "program": "our DFT code", "energy_above_hull_meV_per_atom": 12, "magnetic_order_without_4f_moments": "antiferromagnetic"}, "notes_on_the_results": {"notes": ["The remaining notes are on the crystal's structure and ground state.", "In its magnetic order, a distortion strains the crystal by up to 0.4% and shifts atoms by up to 0.02 Å, which is averaged out in the structure that is given."]}, "run_times": {"this_property": ["Our DFT code, r²SCAN single point with Bader charges (10 atoms, 512 k-points, spin-polarised): 40 s on 16 vCPUs (AMD EPYC)."]}}